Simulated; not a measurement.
{"formula": "BaPa2Se5", "space_group": "I4/mcm", "property": "plasma frequency and Fermi velocity", "method": {"name": "r²SCAN+rVV10", "program": "The DFT code and BoltzTraP2 26.3.1", "known_error": "In our tests on 28 metals, its plasma frequencies missed the measured ones by 13% in the median and were mostly too high, most of all in the magnets Fe and FeSn, at 1.7 and 2.6 times the measured."}, "notes": ["BoltzTraP2 interpolated the bands from 148 irreducible k-points. The sums over the Fermi surface are at 300 K, without spin–orbit coupling. The plasma frequency is Drude's, unscreened. All electrons are taken to have one mean free path λ, which isn't calculated. Correlations that make electrons heavier are left out.", "In reality an actinide's 5f bands are much changed by spin–orbit coupling and by correlation, which are left out, so these figures are only a rough guide wherever those bands reach the Fermi level.", "These are the figures of the magnetic order that is given, and can change much with that order.", "The remaining notes are on the crystal's structure and ground state.", "Few compounds of Pa have been made, so a missing competing phase is likelier than usual.", "A partly filled 5f shell has several states in r²SCAN, and a calculation can end in one that is up to 0.1 eV per atom above the lowest, with another gap and another ranking of the magnetic orders.", "r²SCAN puts the filled 5f levels of protactinium too high and the empty ones too low, which can close a gap, and then makes its magnetic order unreliable.", "r²SCAN+rVV10 can give a metal moments that are too large, or that the real one lacks, and can choose the wrong order."], "caution": "The crystal's structure or ground state is in some doubt; see the notes after the results.", "structure": {"cell": {"a": 7.83, "c": 14}, "sites": [["Ba", "4a", 0, 0, 0.25], ["Pa", "8h", 0.1556, 0.6556, 0], ["Se", "4c", 0, 0, 0], ["Se", "16l", 0.1488, 0.6488, 0.3673]], "relaxed_in": "r²SCAN+rVV10", "starting_structure": "a calculated one from the Open Quantum Materials Database"}, "values": {"plasma_frequency_eV": 0.65, "rms_fermi_velocity_1e5_m_per_s": 1.08, "resistivity_times_mean_free_path_1e-16_ohm_m2": 130, "lowest_plasma_frequency_eV": 0.41, "highest_plasma_frequency_eV": 0.75, "resistivity_times_mean_free_path_along_best_axis_1e-16_ohm_m2": 103, "resistivity_times_mean_free_path_along_worst_axis_1e-16_ohm_m2": 276, "spin_polarisation_of_current_percent": 100}, "ground_state": {"method": "r²SCAN+rVV10", "program": "dft", "energy_above_hull_meV_per_atom": 0, "magnetic_order": "ferromagnetic", "kind_of_order_is_decided_in_this_method": false}, "notes_on_the_results": {"notes": ["The plasma frequency is 0.75 eV in the ab plane and 0.41 along c, with a root mean square of 0.65.", "The resistivity times λ is 103 × 10⁻¹⁶ Ω m² in the ab plane and 276 along c, with a harmonic mean of 130.", "The mean plasma frequency is 0.65 eV for the majority spin and 0.01 eV for the minority spin, which add in squares. In these sums the two spins have 0.38 and 0.00 states per eV and atom. With one relaxation time, the current's spin polarisation is 100%, in favour of the majority spin.", "The remaining notes are on the crystal's structure and ground state.", "The ground state's moments on protactinium are the spins alone, without the orbital moments that spin–orbit coupling brings. The real moments on protactinium, and their order, may be quite different, or they may vanish.", "The magnetic order is undecided, since the lowest states are too close to rank with confidence.", "Spin–orbit coupling takes the ground state's density of states at the Fermi level from 0.42 to 0.73 per eV per atom. So large a change may come from a sharp peak, and is then unreliable."]}, "run_times": {"this_property": ["r²SCAN+rVV10 single point with band energies, 5 runs (16 atoms, 256 k-points, spin-polarised): from 74 s (bands at 27 k-points) to 4.2 min (bands at 320 k-points) on 16 vCPUs (Intel Xeon), summing to 14 min.", "BoltzTraP2, band interpolation and Boltzmann transport, 3 runs (16 atoms, 13 bands): from 3 s (27 irreducible k-points) to 3 s (148 irreducible k-points) on 4 vCPUs (AMD EPYC), summing to 9 s.", "Together these used 3.6 vCPU-hours."]}}